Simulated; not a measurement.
{"formula": "Y6PtAs2S3", "space_group": "C2/m", "property": "plasma frequency and Fermi velocity", "method": {"name": "r²SCAN", "program": "The DFT code and BoltzTraP2 26.3.1", "known_error": "In our tests on 28 metals, its plasma frequencies missed the measured ones by 13% in the median and were mostly too high, most of all in the magnets Fe and FeSn, at 1.7 and 2.6 times the measured."}, "notes": ["BoltzTraP2 interpolated the bands from 1513 irreducible k-points. The sums over the Fermi surface are at 300 K, without spin–orbit coupling. The plasma frequency is Drude's, unscreened. All electrons are taken to have one mean free path λ, which isn't calculated. Correlations that make electrons heavier are left out."], "values": {"plasma_frequency_eV": 2.61, "rms_fermi_velocity_1e5_m_per_s": 3.48, "resistivity_times_mean_free_path_1e-16_ohm_m2": 27.7, "lowest_plasma_frequency_eV": 1.89, "highest_plasma_frequency_eV": 3.19, "resistivity_times_mean_free_path_along_best_axis_1e-16_ohm_m2": 20.6, "resistivity_times_mean_free_path_along_worst_axis_1e-16_ohm_m2": 45.7}, "structure": {"cell": {"a": 17.603, "b": 3.995, "c": 8.078, "beta": 103.7}, "sites": [["Y", "4i", 0.1661, 0, 0.0816], ["Y", "4i", 0.1674, 0, 0.5825], ["Y", "4i", 0.4983, 0, 0.2454], ["Pt", "2a", 0, 0, 0], ["As", "4i", 0.3339, 0, 0.6669], ["S", "2c", 0, 0, 0.5], ["S", "4i", 0.3299, 0, 0.1678]], "relaxed_in": "r²SCAN", "starting_structure": "a calculated one from the Alexandria database"}, "ground_state": {"method": "r²SCAN", "program": "dft", "energy_above_hull_meV_per_atom": 41, "magnetic_order": "none"}, "notes_on_the_results": {"notes": ["The plasma frequency is 3.19 eV along b, 2.60 at 6° from the normal to the ab plane and 1.89 at 6° from a, with a root mean square of 2.61. On their own k-mesh, these sums have 0.50 states per eV and atom at the Fermi level.", "The resistivity times λ is 20.6 × 10⁻¹⁶ Ω m² along b, 26.4 at 2° from the normal to the ab plane and 45.7 at 2° from a, with a harmonic mean of 27.7."]}, "run_times": {"this_property": ["r²SCAN single point with band energies, 7 runs (12 atoms, 200 k-points): from 14 s (bands at 86 k-points) to 55 s (bands at 1,513 k-points) on 16 vCPUs (AMD EPYC), summing to 3.0 min.", "BoltzTraP2, band interpolation and Boltzmann transport, 4 runs (12 atoms, 4 bands): from 5 s (614 irreducible k-points) to 13 s (1,513 irreducible k-points) on 4 vCPUs (Intel Xeon), summing to 31 s.", "Together these used 50 vCPU-minutes."]}}